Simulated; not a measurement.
{"formula": "FeCoP4", "space_group": "P2/m", "property": "magnetic moments under pressure", "method": {"name": "r²SCAN, from cells of slightly less and more volume with the shape and atoms relaxed, at 0 K", "program": "dft", "known_error": "In our tests of r²SCAN on three strongly magnetic metals, the net moment's fall with pressure was within 12% of the measured one in two of them, but three times too small in YFe₂, and in 29 crystals whose d ln m/d ln V was 1 or more, another meta-GGA found no magnetic order in half, and typically differed by a factor of two in the rest."}, "notes": ["The remaining notes are on the crystal's structure and ground state.", "r²SCAN puts the magnetic metals Cr, Fe and Co too low in energy beside many of their compounds, so one that has been made can seem unstable, most of all where that element is among its competing phases.", "r²SCAN can give a metal moments that are too large, or that the real one lacks, and can choose the wrong order."], "caution": "The crystal's structure or ground state is in some doubt; see the notes after the results.", "structure": {"cell": {"a": 4.882, "b": 2.81, "c": 5.605, "beta": 89.94}, "sites": [["Fe", "1a", 0, 0, 0], ["Co", "1h", 0.5, 0.5, 0.5], ["P", "2m", 0.1711, 0, 0.6324], ["P", "2n", 0.3248, 0.5, 0.1267]], "relaxed_in": "r²SCAN", "starting_structure": "a guess, made by putting other elements into another crystal's structure, and relaxing or resizing it with learned potentials"}, "values": {"log_moment_slope_with_log_volume": 1.85, "hydrostatic_bulk_modulus_GPa": 166}, "ground_state": {"method": "r²SCAN", "program": "dft", "energy_above_hull_meV_per_atom": 33, "magnetic_order": "antiferromagnetic", "kind_of_order_is_decided_in_this_method": false}, "notes_on_the_results": {"notes": ["With 2% less and more volume (steps of 0.02 in ln V), and the shape and atoms relaxed, in the same magnetic order, the pressure changes by +3.45 and −3.17 GPa, which is a bulk modulus of 166 GPa. Each 1% of volume changes a by 0.17%, b by 0.54% and c by 0.29%, and the angles too.", "The integral of the spin density's size, which is 0.23 μB per atom, changes by −3.76% when squeezed and by +3.64% when stretched, so d ln m/d ln V is 1.85.", "The remaining notes are on the crystal's structure and ground state.", "The magnetic order is undecided, since the lowest states are too close to rank with confidence."]}, "run_times": {"this_property": ["r²SCAN relaxation in a fixed cell, 7 runs (12 atoms, 540 k-points, spin-polarised): from 16 s (1 step) to 55 s (4 steps) on 16 vCPUs (AMD EPYC), summing to 4.5 min."]}}